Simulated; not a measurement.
{"formula": "Mg4IrPd2", "space_group": "R-3m", "property": "plasma frequency and Fermi velocity", "method": {"name": "r²SCAN", "program": "The DFT code and BoltzTraP2 26.3.1", "known_error": "In our tests on 28 metals, its plasma frequencies missed the measured ones by 13% in the median and were mostly too high, most of all in the magnets Fe and FeSn, at 1.7 and 2.6 times the measured."}, "notes": ["BoltzTraP2 interpolated the bands from 512 irreducible k-points. The sums over the Fermi surface are at 300 K, without spin–orbit coupling. The plasma frequency is Drude's, unscreened. All electrons are taken to have one mean free path λ, which isn't calculated. Correlations that make electrons heavier are left out."], "values": {"plasma_frequency_eV": 4.8, "rms_fermi_velocity_1e5_m_per_s": 6.99, "resistivity_times_mean_free_path_1e-16_ohm_m2": 16.3, "lowest_plasma_frequency_eV": 4.65, "highest_plasma_frequency_eV": 5.07, "resistivity_times_mean_free_path_along_best_axis_1e-16_ohm_m2": 14.7, "resistivity_times_mean_free_path_along_worst_axis_1e-16_ohm_m2": 17.2}, "structure": {"cell": {"a": 4.462, "c": 21.124}, "sites": [["Mg", "6c", 0, 0, 0.1262], ["Mg", "6c", 0, 0, 0.3783], ["Ir", "3a", 0, 0, 0], ["Pd", "6c", 0, 0, 0.2533]], "relaxed_in": "r²SCAN", "starting_structure": "a calculated one from the Alexandria database"}, "ground_state": {"method": "r²SCAN", "program": "dft", "energy_above_hull_meV_per_atom": 96, "magnetic_order": "none"}, "notes_on_the_results": {"notes": ["The plasma frequency is 4.65 eV in the ab plane and 5.07 along c, with a root mean square of 4.80. On their own k-mesh, these sums have 0.31 states per eV and atom at the Fermi level.", "The resistivity times λ is 17.2 × 10⁻¹⁶ Ω m² in the ab plane and 14.7 along c, with a harmonic mean of 16.3."]}, "run_times": {"this_property": ["r²SCAN single point with band energies, 2 runs (7 atoms, 392 k-points): 15 s (bands at 88 k-points) and 21 s (bands at 213 k-points) on 4 vCPUs.", "r²SCAN single point with band energies, 3 runs (7 atoms, 392 k-points): from 7 s (bands at 512 k-points) to 12 s (bands at 320 k-points) on 16 vCPUs (AMD EPYC), summing to 30 s.", "BoltzTraP2, band interpolation and Boltzmann transport, 3 runs (7 atoms, 4 bands): from 11 s (512 irreducible k-points) to 12 s (213 irreducible k-points) on 4 vCPUs (AMD EPYC), summing to 35 s.", "Together these used 13 vCPU-minutes."]}}